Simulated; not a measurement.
{"formula": "Sr2Ge", "space_group": "Fm-3m", "property": "Bader charges", "method": {"name": "r²SCAN, with Bader's analysis of the density", "program": "our DFT code", "known_error": "In our tests on over 100 crystals, our DFT code's and VASP's mean charges of an element differed by 0.01 e in the median, and by about 0.3 e at most, in perchlorates, where our DFT code's match a calculation with all the electrons."}, "notes": ["A Bader charge is not an oxidation state: in a salt it's usually smaller, and in an alloy it also counts how the atoms share the space.", "Our own script averages the atoms' charges, and gives any maximum of the density on a bond between two like atoms of a non-metal or metalloid to those atoms."], "structure": {"cell": {"a": 7.646}, "sites": [["Sr", "8c", 0.25, 0.25, 0.25], ["Ge", "4a", 0, 0, 0]], "relaxed_in": "r²SCAN", "starting_structure": "a calculated one from the Alexandria database"}, "values": {"mean_charges_e": {"Sr": 1.3, "Ge": -2.59}, "mean_basin_volumes_Å3": {"Sr": 24.7, "Ge": 62.3}}, "ground_state": {"method": "r²SCAN", "program": "our DFT code", "energy_above_hull_meV_per_atom": 7, "magnetic_order": "none"}, "notes_on_the_results": {"notes": ["The remaining notes are on the crystal's structure and ground state.", "The crystal lies 7 meV per atom above another structure of this formula, a measured one (COD 1520914) in space group Pnma.", "At its size, the gap in r²SCAN is typically 20 to 40% too narrow, by our tests, and can be under half the real one."]}, "run_times": {"this_property": ["Our DFT code, r²SCAN single point with Bader charges (3 atoms, 7×7×7 k-mesh): 4 s on 4 vCPUs (AMD EPYC)."]}}